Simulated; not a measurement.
{"formula": "BaCeO3", "space_group": "Imma", "property": "dielectric response", "method": {"name": "r²SCAN perturbation theory, at 0 K", "program": "dft", "known_error": "In our tests against measurements, in r²SCAN, electronic permittivities under 5, in transition metals' compounds, were typically 10% off (4 crystals), and static ones from 20 to 40 were 16% off (20, mostly measured at room temperature)."}, "notes": ["The indices and the reflectance, at normal incidence, hold well below the gap and above the vibrations, and the polarisability is by Clausius and Mossotti's relation. A single permittivity is a mean over directions, and the single index and the reflectance follow from the mean electronic permittivity. The principal indices are listed lowest first, and the birefringence is their spread.", "Tensors have x along a and y in the plane of a and b, and a Born tensor is that of the atom at its site's listed position, with a row for each direction of the field. An element's sites are numbered in the structure's order.", "The listed frequencies are harmonic, at Γ and transverse, with each degenerate set given once. Stability away from Γ wasn't calculated.", "The remaining notes are on the crystal's structure and ground state.", "The gap in r²SCAN is typically 20 to 30% too narrow, by our tests."], "structure": {"cell": {"a": 6.221, "b": 8.777, "c": 6.284}, "sites": [["Ba", "4e", 0, 0.25, 0.4902], ["Ce", "4a", 0, 0, 0], ["O", "4e", 0, 0.25, 0.9162], ["O", "8g", 0.25, 0.0472, 0.25]], "relaxed_in": "r²SCAN", "starting_structure": "a calculated one from the Materials Project"}, "values": {"static_permittivity": 29.8, "electronic_permittivity": 4.92, "ionic_permittivity": 24.9, "refractive_index": 2.22, "principal_refractive_indices": [2.205, 2.214, 2.235], "birefringence": 0.03, "reflectance_below_the_gap": 0.143, "electronic_polarisability_Å3_per_formula_unit": 11.6, "static_permittivity_tensor": [[37.7, 0, 0], [0, 27.6, 0], [0, 0, 24.3]], "electronic_permittivity_tensor": [[4.86, 0, 0], [0, 4.9, 0], [0, 0, 5.0]], "born_charges_e": [{"site": "Ba", "mean": 2.65, "tensor": [[2.59, 0, 0], [0, 2.51, 0], [0, 0, 2.85]]}, {"site": "Ce", "mean": 5.64, "tensor": [[5.51, 0, 0], [0, 5.69, -0.28], [0, 0.59, 5.71]]}, {"site": "O1", "mean": -2.77, "tensor": [[-1.57, 0, 0], [0, -4.73, 0], [0, 0, -2.0]]}, {"site": "O2", "mean": -2.76, "tensor": [[-3.27, 0, -1.53], [0, -1.74, 0], [-1.51, 0, -3.28]]}], "infrared_active_frequencies_cm-1": [79, 110, 126, 158, 184, 194, 195, 227, 241, 272, 359, 372, 389], "permittivity_that_each_adds": [6.14, 1.7, 0.97, 0.02, 3.09, 3.04, 1.79, 1.72, 1.24, 0.69, 1.51, 1.73, 1.27], "other_optical_frequencies_cm-1": [61, 72, 96, 109, 111, 183, 226, 229, 290, 291, 320, 322, 335, 677], "highest_polar_longitudinal_frequency_cm-1": 598}, "ground_state": {"method": "r²SCAN", "program": "dft", "energy_above_hull_meV_per_atom": 0, "magnetic_order": "none"}, "notes_on_the_results": {"notes": ["Of the 24.9 that the ions add to the mean permittivity, 6.14 comes from the vibration at 79 cm⁻¹ (kinetic energy 47% Ba, 38% O and 15% Ce), 3.09 from that at 184 cm⁻¹ (56% Ce and 44% O) and 3.04 from that at 194 cm⁻¹ (69% O and 29% Ce). The polar vibrations' mean frequency, weighted by what each adds and taken over inverse squares, is 128 cm⁻¹.", "The lowest optical vibration's kinetic energy is 60% Ba and 40% O, and the highest one's 100% O.", "The structure's symmetry forbids piezoelectricity."]}, "run_times": {"this_property": ["r²SCAN DFPT Γ-point phonons, permittivity and Born charges with their ground state (10 atoms, 108 k-points, 288-point k-mesh for the field's response in a reduced basis, 768-point k-mesh for the sum of the electric susceptibility): 8.9 min on 16 vCPUs (Intel Xeon)."]}}